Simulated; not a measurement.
{"formula": "TeSeO", "space_group": "P2_1/m", "property": "band gap under pressure", "method": {"name": "r²SCAN+rVV10, from cells of slightly less and more volume with the shape and atoms relaxed, at 0 K", "program": "dft", "known_error": "In our tests of r²SCAN on nine mostly stiff crystals without moments, the gap's dE/d ln V was on average 1.0 eV from the measured one and its dE/dP 7 meV per GPa, though a soft crystal's error per GPa can be many times that."}, "notes": ["Its molecules, chains or layers are only weakly bound to one another, so the modulus, and any slope per GPa, is rough.", "The slopes leave out spin–orbit coupling, which can change them.", "The remaining notes are on the crystal's structure and ground state.", "The gap in r²SCAN+rVV10 is typically 20 to 30% too narrow, by our tests."], "caution": "Some of these results are doubtful; see the notes after them.", "structure": {"cell": {"a": 4.264, "b": 3.704, "c": 7.868, "beta": 96.28}, "sites": [["Te", "2e", 0.0633, 0.25, 0.3232], ["Se", "2e", 0.2778, 0.25, 0.8499], ["O", "2e", 0.7828, 0.25, 0.4998]], "relaxed_in": "r²SCAN+rVV10", "starting_structure": "a calculated one from the Alexandria database"}, "values": {"gap_slope_with_pressure_meV_per_GPa": -92.7, "gap_slope_with_log_volume_eV": 2.04, "least_direct_gap_slope_with_log_volume_eV": 2.25, "hydrostatic_bulk_modulus_GPa": 22.0}, "ground_state": {"method": "r²SCAN+rVV10", "program": "dft", "energy_above_hull_meV_per_atom": 82, "band_gap_eV": 1.51, "band_gap_with_spin_orbit_eV": 1.43, "magnetic_order": "none"}, "notes_on_the_results": {"notes": ["With 2% less and more volume (steps of 0.02 in ln V), and the shape and atoms relaxed, the pressure changes by +0.48 and −0.40 GPa, which is a bulk modulus of 22.0 GPa. Each 1% of volume changes a by 0.41%, b by 0.01% and c by 0.62%, and the angles too.", "The r²SCAN+rVV10 gap changes by −40 meV when squeezed and by +42 meV when stretched, so dE/d ln V is 2.04 eV and dE/dP is −92.7 meV per GPa.", "The least direct gap changes by −44 meV when squeezed and by +45 meV when stretched, so its dE/d ln V is 2.25 eV and its dE/dP is −102.2 meV per GPa.", "Its elastic constants didn't settle whether the structure is mechanically stable, and these results are for it with its symmetry kept."]}, "run_times": {"this_property": ["r²SCAN+rVV10 relaxation in a fixed cell, 9 runs (6 atoms, 320 k-points): from 8 s (1 step) to 16 s (6 steps) on 16 vCPUs (AMD EPYC), summing to 1.9 min.", "r²SCAN+rVV10 single point with band energies, 3 runs (6 atoms, 72 k-points): from 9 s (bands at 87 k-points) to 10 s (bands at 75 k-points) on 4 vCPUs (AMD EPYC), summing to 28 s.", "Together these used 33 vCPU-minutes."]}}